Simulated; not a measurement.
{"formula": "C2H4N4O2S2", "space_group": "P2_1/c", "property": "orbital make-up of the electronic states", "method": {"name": "r²SCAN+rVV10, with Löwdin's projections of the states", "program": "our DFT code", "known_error": "In our tests on 61 crystals, our DFT code and VASP agreed within 0.05 eV on a centre and 1 point on a share nine times in ten, but another choice of orbitals often changes a share by 10 to 60% of itself, and typically moves a centre by 0.1 eV, or by 0.3 for an early metal's d and 0.7 for a metal's p."}, "notes": ["Our DFT code projects the states on free atoms' orbitals, made orthogonal by Löwdin's method, and our own script averages over energy, so counts and shares are approximate.", "A shell's centre is the mean energy of the middle 80% of its filled states, over all its element's atoms, and its marks are the means around their 10% and 90% points. Its count includes its share of the bonds, so a formally empty shell has one too.", "Energies are from the valence-band top, and states are counted down to −12 eV. A shell may have gaps between its marks, so its centre is a mean and needn't be a level. Weight in a distant band can pull a mark far out, and the centre too.", "The shares of the highest filled and the lowest empty state are means over any states that are degenerate with them. Those within 0.3 eV can differ, since a flatter band nearby can outweigh that state.", "The rest of the states lies in shells that aren't named, such as most elements' outer s, or in no orbital, as between the atoms.", "The remaining notes are on the crystal's structure and ground state.", "In a crystal of molecules, the gap in r²SCAN+rVV10 was typically 35 to 45% narrower than by G₀W₀ in our tests."], "caution": "Some of these results are doubtful; see the notes after them.", "structure": {"cell": {"a": 7.212, "b": 10.693, "c": 10.507, "beta": 129.4}, "sites": [["C", "4e", 0.0166, 0.2063, 0.1475], ["C", "4e", 0.259, 0.1385, 0.6555], ["H", "4e", 0.0583, 0.6222, 0.2179], ["H", "4e", 0.2239, 0.5686, 0.4221], ["H", "4e", 0.2041, 0.6287, 0.6759], ["H", "4e", 0.3438, 0.5893, 0.8841], ["O", "4e", 0.3271, 0.5643, 0.0581], ["O", "4e", 0.4574, 0.0286, 0.1424], ["N", "4e", 0.0174, 0.7162, 0.492], ["N", "4e", 0.1095, 0.6309, 0.3324], ["N", "4e", 0.1192, 0.1941, 0.5142], ["N", "4e", 0.3196, 0.5721, 0.7791], ["S", "4e", 0.2361, 0.192, 0.8008], ["S", "4e", 0.458, 0.017, 0.6996]], "relaxed_in": "r²SCAN+rVV10", "starting_structure": "a measured one from the Crystallography Open Database"}, "values": {"filled_shells": {"C 2p": {"electrons_per_atom": 2.2, "centre_eV": -5.32, "lower_mark_eV": -9.6, "upper_mark_eV": -1.1}, "H 1s": {"electrons_per_atom": 0.5, "centre_eV": -8.04, "lower_mark_eV": -10.1, "upper_mark_eV": -5.1}, "O 2p": {"electrons_per_atom": 4.8, "centre_eV": -3.79, "lower_mark_eV": -7.3, "upper_mark_eV": -2.2}, "N 2p": {"electrons_per_atom": 3.7, "centre_eV": -4.85, "lower_mark_eV": -9.6, "upper_mark_eV": -0.8}, "S 3p": {"electrons_per_atom": 2.6, "centre_eV": -4.74, "lower_mark_eV": -9.1, "upper_mark_eV": -1.6}}, "shares_within_0.3_eV_of_the_valence_band_top_percent": {"N 2p": 69, "C 2p": 19, "S 3p": 8, "O 2p": 3, "the rest": 1}, "shares_within_0.3_eV_of_the_conduction_band_bottom_percent": {"C 2p": 36, "N 2p": 34, "S 3p": 17, "O 2p": 3, "H 1s": 1, "the rest": 9}, "shares_of_the_highest_filled_state_percent": {"N 2p": 70, "C 2p": 17, "S 3p": 8, "O 2p": 3, "the rest": 1}, "shares_of_the_lowest_empty_state_percent": {"N 2p": 35, "C 2p": 34, "S 3p": 17, "O 2p": 4, "H 1s": 2, "the rest": 9}}, "ground_state": {"method": "r²SCAN+rVV10", "program": "our DFT code", "energy_above_hull_meV_per_atom": 251, "magnetic_order": "none"}, "notes_on_the_results": {"notes": ["What a shell has below the lowest energy that is counted, as in the 2s bands of N, O and F, is left out, so its count can be short. That limit may run through a band here, so the marks and centres of H 1s may depend on it."]}, "run_times": {"this_property": ["Our DFT code, r²SCAN+rVV10 single point with density of states (56 atoms, 36 k-points, 336-point k-mesh for the density of states): 92 s on 16 vCPUs (AMD EPYC)."]}}